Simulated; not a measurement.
{"formula": "MgHf2ZrIr4", "space_group": "R-3m", "property": "optical response and colour of a metal", "method": {"name": "r²SCAN", "program": "dft", "known_error": "In our tests on 21 metals, its reflectance near 633 nm missed the measured one by 4 percentage points in the median, but by 19 to 28 in copper, TiN and AuAl₂, and in an earlier test by 38 in VN."}, "notes": ["The spectrum is that of independent particles, without local fields or spin–orbit coupling. The free electrons' damping isn't calculated, but taken as 0.1 eV. The transitions between bands are smeared by 0.1 eV, and their lifetimes, which would smooth peaks and dips, are left out.", "A reflectance is a flat surface's at normal incidence, and the colour is that of its mirror reflection in daylight. They and ε are means over polarisations. The film is free-standing and has that mean ε, and the sunlight is AM1.5G. The sphere is far smaller than the wavelength, and a value for a range is a mean over photon energy. The dip is the lowest clear local minimum from 390 to 750 nm, and its place is only rough.", "These are the figures of the magnetic order that is given, and can change much with that order. The plasma energy and colour can be far off if the moments are false.", "The lowest plasmon is taken as the first energy at which ε₁ rises through zero with an ε₂ under 2, or under 5 if that zero is sharp. The strongest peak of energy loss can lie far higher. Over 8 eV ε₁ often grazes zero, so the plasmon can be many eV wide, and another zero could have counted. Its energy hasn't been tested against measurement.", "The remaining notes are on the crystal's structure and ground state.", "The magnetic orders were compared without spin–orbit coupling, which is strong on Ir, and can change which is lowest."], "caution": "The crystal's structure or ground state is in some doubt; see the notes after the results.", "structure": {"cell": {"a": 4.587, "c": 22.472}, "sites": [["Mg", "3a", 0, 0, 0], ["Hf", "6c", 0, 0, 0.2549], ["Zr", "3b", 0, 0, 0.5], ["Ir", "6c", 0, 0, 0.1277], ["Ir", "6c", 0, 0, 0.3779]], "relaxed_in": "r²SCAN", "starting_structure": "a calculated one from the Alexandria database"}, "values": {"unscreened_plasma_energy_of_free_electrons_eV": 4.87, "least_unscreened_plasma_energy_over_polarisations_eV": 4.69, "polarisation_of_plasmon_and_onset": "none, as they are those of the mean ε", "lowest_plasmon_eV": 14.89, "interband_onset_eV": null, "reflectance_percent": {"450 nm": 39, "550 nm": 39, "633 nm": 47, "650 nm": 48}, "permittivity_at_633_nm": {"ε1": 0.41, "ε2": 13}, "dip_in_reflectance": {"wavelength_nm": 500, "reflectance_percent": 35}, "interband_ε2": {"0.5 eV": 48, "0.75 eV": 25, "1 eV": 19, "1.25 eV": 18, "1.5 eV": 19, "2 eV": 13, "3 eV": 14, "5 eV": 16}, "colour_CIELAB": {"L*": 69, "a*": 7, "b*": 2, "C*": 7}, "sunlight_absorbed_by_an_opaque_piece_percent": 47, "daylight_through_a_10_nm_film_percent": 38, "width_of_hyperbolic_range_eV": 0.0, "absorption_of_a_small_sphere_in_water_um2_per_um3": {"400 to 700 nm": 14, "700 to 1350 nm": 7.3}, "mean_interband_ε2_from_800_to_2500_nm": 23}, "ground_state": {"method": "r²SCAN", "program": "dft", "energy_above_hull_meV_per_atom": 81, "magnetic_order": "ferromagnetic"}, "notes_on_the_results": {"notes": ["The free electrons' plasma energy is 4.87 eV (5.0 across c and 4.7 along c). The mean ε₁ first rises through zero at 1.90 eV, but with an ε₂ of 14 that is too damped to count as a plasmon. The lowest zero that is sharp, or has little loss, is the plasmon at 14.89 eV.", "Up to 8 eV, the mean ε₂ of the transitions between bands has a local peak of 18 at 4.7 eV. It is already over 1 at 0.3 eV, the lowest energy that is looked at, so no onset is given. A clear window, in which it stays under 1 just above the plasmon, is looked for only where the plasmon lies under 5 eV.", "Between 0.5 and 5 eV, a small sphere of it in water absorbs with its most prominent peak at 2.25 eV, where its cross-section for each volume is 16 μm² per μm³ and ε is 3.3 + 10i. By 5 eV that cross-section has risen further, to 33. The sphere's plasmon needs ε₁ near −3.5 and a small ε₂.", "From 1.34 eV to 1.52 eV, ε₁ is negative for one polarisation and positive for another, and that is the widest of several such stretches. But to count as hyperbolic it has to be larger in size than ε₂ in both, and no such range is 0.05 eV wide. Within that stretch it comes nearest at 1.40 eV, where ε is −1.7 + 19i across c and 0.98 + 21i along c.", "The remaining notes are on the crystal's structure and ground state.", "DFT often gives a metal weak moments that the real one lacks, so this one's may not be real."]}, "run_times": {"this_property": ["r²SCAN single point with independent-particle optics (8 atoms, 864 k-points, 149 bands, k·p interpolation between the k-points, spin-polarised): 88 s on 16 vCPUs (AMD EPYC)."]}}